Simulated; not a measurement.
{"formula": "Sr4Al6O12Se", "space_group": "I-43m", "property": "band gap", "method": {"name": "HSE06, without phonons or spin–orbit coupling, but for the values that name the coupling", "program": "dft"}, "structure": {"cell": {"a": 9.319}, "sites": [["Sr", "8c", 0.1921, 0.1921, 0.1921], ["Al", "12d", 0.25, 0.5, 0], ["O", "24g", 0.1537, 0.1537, 0.453], ["Se", "2a", 0, 0, 0]], "relaxed_in": "r²SCAN", "starting_structure": "a calculated one from the Materials Project"}, "values": {"band_gap_eV": 4.12, "gap_type": "direct", "valence_top_at": "Γ", "conduction_bottom_at": "Γ", "least_direct_gap_eV": 4.12, "band_gap_with_spin_orbit_eV": 4.03}, "ground_state": {"method": "r²SCAN", "program": "dft", "energy_above_hull_meV_per_atom": 2, "band_gap_eV": 3.52, "magnetic_order": "none"}, "notes_on_the_results": {"notes": ["The valence bands are as high at N, to within 0.01 eV.", "The gap with spin–orbit coupling is HSE06's, less the 0.09 eV that the coupling takes from the gap in r²SCAN on this structure."], "on_the_method": {"known_error": "In our tests on crystals other than halides to which it gave 4 to 6 eV, HSE06 missed 14 measured band gaps by 0.4 eV on average, nearly always too narrow, and 28 edges of absorption by as much, either way."}}, "run_times": {"this_property": ["HSE06 single point with band energies (23 atoms, 3×3×3 k-mesh, bands at 3 k-points): 33 s on 16 vCPUs (AMD EPYC).", "r²SCAN+SOC single point with band energies (23 atoms, 3×3×3 k-mesh, with a search for the band edges over many further k-points): 49 s on 16 vCPUs (AMD EPYC).", "Together these used 22 vCPU-minutes.", "Of these, the runs added for a study of the band edges with spin–orbit coupling (methods run: r²SCAN+SOC) used 13 vCPU-minutes.", "A calculation may also rest on runs that weren't added for it."]}}